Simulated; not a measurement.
{"formula": "Sr5(PO4)3F", "space_group": "P6_3/m", "property": "infrared spectrum", "method": {"name": "r²SCAN, from the harmonic vibrations at Γ and the Born charges", "program": "dft", "known_error": "In our tests of r²SCAN on 200 measured infrared and Raman lines of 41 crystals, half of the frequencies were within 1.6% and nine in ten within 7%, soft ones worst, but no intensity was compared with a measurement."}, "notes": ["By symmetry, the optical modes are 12Ag + 8E1g + 13E2g, seen in Raman spectra alone; 8Au + 12E1u, seen in infrared spectra alone; and 9Bg + 12Bu + 8E2u, seen in neither.", "Only a few kinds of bond are examined in naming a mode's motion, so it may also stretch others.", "The lines are at their harmonic, transverse frequencies. Stability away from Γ wasn't calculated. Intensities are areas, averaged over directions and for a mole of the formula as it's written. A relative one has the largest as 100, and is null where symmetry forbids the line. Brackets give the direction of the field that is absorbed. Only the main shares of the kinetic energy are given.", "The remaining notes are on the crystal's structure and ground state.", "The gap in r²SCAN is typically 20 to 30% too narrow, by our tests."], "structure": {"cell": {"a": 9.725, "c": 7.299}, "sites": [["Sr", "4f", "1/3", "2/3", -0.0003], ["Sr", "6h", 0.0143, 0.2545, 0.25], ["P", "6h", 0.4001, 0.3679, 0.25], ["O", "6h", 0.1494, 0.6688, 0.25], ["O", "6h", 0.5362, 0.1197, 0.25], ["O", "12i", 0.0845, 0.3448, 0.5789], ["F", "2a", 0, 0, 0.25]], "relaxed_in": "r²SCAN", "starting_structure": "a measured one from the Crystallography Open Database"}, "values": {"infrared_active_lines": 20, "strongest_line_cm-1": 1017, "its_intensity_km_per_mol": 4411, "total_intensity_km_per_mol": 11548, "highest_polar_longitudinal_frequency_cm-1": 1106, "lines": [{"frequency_cm-1": 57, "symmetry": "E1g", "relative_intensity": null, "raman_active": true, "kinetic_energy": "Sr 57%, O 39%"}, {"frequency_cm-1": 65, "symmetry": "Au (∥ c)", "relative_intensity": 1, "raman_active": false, "kinetic_energy": "F 80%, O 16%"}, {"frequency_cm-1": 66, "symmetry": "Bg", "relative_intensity": null, "raman_active": false, "kinetic_energy": "O 51%, Sr 31%, F 18%"}, {"frequency_cm-1": 71, "symmetry": "E2g", "relative_intensity": null, "raman_active": true, "kinetic_energy": "Sr 74%, O 20%"}, {"frequency_cm-1": 80, "symmetry": "E1u (⊥ c)", "relative_intensity": 2, "raman_active": false, "kinetic_energy": "Sr 62%, O 27%"}, {"frequency_cm-1": 91, "symmetry": "E2u", "relative_intensity": null, "raman_active": false, "kinetic_energy": "Sr 77%, O 23%"}, {"frequency_cm-1": 95, "symmetry": "E1g", "relative_intensity": null, "raman_active": true, "kinetic_energy": "Sr 79%"}, {"frequency_cm-1": 100, "symmetry": "E2g", "relative_intensity": null, "raman_active": true, "kinetic_energy": "Sr 74%"}, {"frequency_cm-1": 111, "symmetry": "E2u", "relative_intensity": null, "raman_active": false, "kinetic_energy": "Sr 71%, O 19%"}, {"frequency_cm-1": 117, "symmetry": "Ag", "relative_intensity": null, "raman_active": true, "kinetic_energy": "Sr 87%"}, {"frequency_cm-1": 120, "symmetry": "Bg", "relative_intensity": null, "raman_active": false, "kinetic_energy": "Sr 60%, F 31%"}, {"frequency_cm-1": 121, "symmetry": "Au (∥ c)", "relative_intensity": 0, "raman_active": false, "kinetic_energy": "Sr 82%"}, {"frequency_cm-1": 129, "symmetry": "Bu", "relative_intensity": null, "raman_active": false, "kinetic_energy": "Sr 88%"}, {"frequency_cm-1": 134, "symmetry": "Bg", "relative_intensity": null, "raman_active": false, "kinetic_energy": "Sr 51%, O 24%, F 21%"}, {"frequency_cm-1": 136, "symmetry": "Au (∥ c)", "relative_intensity": 1, "raman_active": false, "kinetic_energy": "O 76%", "motion": "turns PO₄ groups"}, {"frequency_cm-1": 144, "symmetry": "Bu", "relative_intensity": null, "raman_active": false, "kinetic_energy": "O 42%, Sr 38%, P 20%", "motion": "shifts PO₄ groups"}, {"frequency_cm-1": 144, "symmetry": "E2g", "relative_intensity": null, "raman_active": true, "kinetic_energy": "O 52%, Sr 29%, P 18%", "motion": "shifts PO₄ groups"}, {"frequency_cm-1": 146, "symmetry": "Ag", "relative_intensity": null, "raman_active": true, "kinetic_energy": "Sr 49%, O 36%, P 16%"}, {"frequency_cm-1": 147, "symmetry": "E1g", "relative_intensity": null, "raman_active": true, "kinetic_energy": "O 66%, Sr 32%", "motion": "turns PO₄ groups"}, {"frequency_cm-1": 151, "symmetry": "E1u (⊥ c)", "relative_intensity": 3, "raman_active": false, "kinetic_energy": "Sr 85%"}, {"frequency_cm-1": 154, "symmetry": "Bu", "relative_intensity": null, "raman_active": false, "kinetic_energy": "Sr 61%, O 36%"}, {"frequency_cm-1": 164, "symmetry": "E1u (⊥ c)", "relative_intensity": 24, "raman_active": false, "kinetic_energy": "Sr 51%, O 37%"}, {"frequency_cm-1": 171, "symmetry": "E2g", "relative_intensity": null, "raman_active": true, "kinetic_energy": "Sr 56%, O 33%"}, {"frequency_cm-1": 173, "symmetry": "E2u", "relative_intensity": null, "raman_active": false, "kinetic_energy": "O 66%, Sr 29%"}, {"frequency_cm-1": 174, "symmetry": "Ag", "relative_intensity": null, "raman_active": true, "kinetic_energy": "O 60%, Sr 21%, P 19%", "motion": "shifts PO₄ groups"}, {"frequency_cm-1": 185, "symmetry": "Ag", "relative_intensity": null, "raman_active": true, "kinetic_energy": "Sr 76%, O 19%"}, {"frequency_cm-1": 192, "symmetry": "Bg", "relative_intensity": null, "raman_active": false, "kinetic_energy": "O 37%, Sr 32%, F 28%"}, {"frequency_cm-1": 193, "symmetry": "E1g", "relative_intensity": null, "raman_active": true, "kinetic_energy": "O 60%, Sr 24%, P 16%"}, {"frequency_cm-1": 193, "symmetry": "E2g", "relative_intensity": null, "raman_active": true, "kinetic_energy": "O 52%, Sr 41%"}, {"frequency_cm-1": 195, "symmetry": "E1u (⊥ c)", "relative_intensity": 1, "raman_active": false, "kinetic_energy": "O 69%, P 18%", "motion": "shifts PO₄ groups"}, {"frequency_cm-1": 199, "symmetry": "Bu", "relative_intensity": null, "raman_active": false, "kinetic_energy": "O 66%, Sr 23%"}, {"frequency_cm-1": 199, "symmetry": "E2u", "relative_intensity": null, "raman_active": false, "kinetic_energy": "O 72%"}, {"frequency_cm-1": 205, "symmetry": "Ag", "relative_intensity": null, "raman_active": true, "kinetic_energy": "O 56%, Sr 34%"}, {"frequency_cm-1": 211, "symmetry": "Au (∥ c)", "relative_intensity": 16, "raman_active": false, "kinetic_energy": "O 43%, Sr 40%, P 17%"}, {"frequency_cm-1": 219, "symmetry": "Bu", "relative_intensity": null, "raman_active": false, "kinetic_energy": "Sr 78%, O 20%"}, {"frequency_cm-1": 219, "symmetry": "Bg", "relative_intensity": null, "raman_active": false, "kinetic_energy": "O 55%, P 31%", "motion": "shifts PO₄ groups"}, {"frequency_cm-1": 231, "symmetry": "E2g", "relative_intensity": null, "raman_active": true, "kinetic_energy": "O 63%, P 19%, Sr 16%"}, {"frequency_cm-1": 232, "symmetry": "E2u", "relative_intensity": null, "raman_active": false, "kinetic_energy": "O 87%", "motion": "turns PO₄ groups"}, {"frequency_cm-1": 232, "symmetry": "Bu", "relative_intensity": null, "raman_active": false, "kinetic_energy": "O 63%, P 26%", "motion": "shifts PO₄ groups"}, {"frequency_cm-1": 232, "symmetry": "Bg", "relative_intensity": null, "raman_active": false, "kinetic_energy": "O 87%", "motion": "turns PO₄ groups"}, {"frequency_cm-1": 237, "symmetry": "Ag", "relative_intensity": null, "raman_active": true, "kinetic_energy": "O 58%, Sr 31%"}, {"frequency_cm-1": 237, "symmetry": "E1u (⊥ c)", "relative_intensity": 8, "raman_active": false, "kinetic_energy": "O 66%, Sr 24%"}, {"frequency_cm-1": 242, "symmetry": "E1g", "relative_intensity": null, "raman_active": true, "kinetic_energy": "O 85%", "motion": "turns PO₄ groups"}, {"frequency_cm-1": 243, "symmetry": "Au (∥ c)", "relative_intensity": 0, "raman_active": false, "kinetic_energy": "O 94%", "motion": "turns PO₄ groups"}, {"frequency_cm-1": 306, "symmetry": "E2g", "relative_intensity": null, "raman_active": true, "kinetic_energy": "F 87%"}, {"frequency_cm-1": 313, "symmetry": "E1u (⊥ c)", "relative_intensity": 9, "raman_active": false, "kinetic_energy": "F 89%"}, {"frequency_cm-1": 411, "symmetry": "Bg", "relative_intensity": null, "raman_active": false, "kinetic_energy": "O 99%", "motion": "bends PO₄ groups"}, {"frequency_cm-1": 415, "symmetry": "E1g", "relative_intensity": null, "raman_active": true, "kinetic_energy": "O 100%", "motion": "bends PO₄ groups"}, {"frequency_cm-1": 416, "symmetry": "E2u", "relative_intensity": null, "raman_active": false, "kinetic_energy": "O 100%", "motion": "bends PO₄ groups"}, {"frequency_cm-1": 434, "symmetry": "E2g", "relative_intensity": null, "raman_active": true, "kinetic_energy": "O 99%", "motion": "bends PO₄ groups"}, {"frequency_cm-1": 436, "symmetry": "Ag", "relative_intensity": null, "raman_active": true, "kinetic_energy": "O 98%", "motion": "bends PO₄ groups"}, {"frequency_cm-1": 447, "symmetry": "E1u (⊥ c)", "relative_intensity": 0, "raman_active": false, "kinetic_energy": "O 99%", "motion": "bends PO₄ groups"}, {"frequency_cm-1": 451, "symmetry": "Au (∥ c)", "relative_intensity": 0, "raman_active": false, "kinetic_energy": "O 100%", "motion": "bends PO₄ groups"}, {"frequency_cm-1": 459, "symmetry": "Bu", "relative_intensity": null, "raman_active": false, "kinetic_energy": "O 98%", "motion": "bends PO₄ groups"}, {"frequency_cm-1": 552, "symmetry": "Au (∥ c)", "relative_intensity": 10, "raman_active": false, "kinetic_energy": "O 75%, P 25%", "motion": "bends PO₄ groups"}, {"frequency_cm-1": 552, "symmetry": "E2u", "relative_intensity": null, "raman_active": false, "kinetic_energy": "O 76%, P 23%", "motion": "bends PO₄ groups"}, {"frequency_cm-1": 560, "symmetry": "E1u (⊥ c)", "relative_intensity": 6, "raman_active": false, "kinetic_energy": "O 74%, P 25%", "motion": "bends PO₄ groups"}, {"frequency_cm-1": 564, "symmetry": "E2g", "relative_intensity": null, "raman_active": true, "kinetic_energy": "O 72%, P 27%", "motion": "bends PO₄ groups"}, {"frequency_cm-1": 566, "symmetry": "Bu", "relative_intensity": null, "raman_active": false, "kinetic_energy": "O 73%, P 26%", "motion": "bends PO₄ groups"}, {"frequency_cm-1": 572, "symmetry": "Ag", "relative_intensity": null, "raman_active": true, "kinetic_energy": "O 76%, P 23%", "motion": "bends PO₄ groups"}, {"frequency_cm-1": 573, "symmetry": "E1g", "relative_intensity": null, "raman_active": true, "kinetic_energy": "O 78%, P 21%", "motion": "bends PO₄ groups"}, {"frequency_cm-1": 581, "symmetry": "E1u (⊥ c)", "relative_intensity": 11, "raman_active": false, "kinetic_energy": "O 76%, P 23%", "motion": "bends PO₄ groups"}, {"frequency_cm-1": 586, "symmetry": "Ag", "relative_intensity": null, "raman_active": true, "kinetic_energy": "O 76%, P 24%", "motion": "bends PO₄ groups"}, {"frequency_cm-1": 586, "symmetry": "Bg", "relative_intensity": null, "raman_active": false, "kinetic_energy": "O 83%, P 16%", "motion": "bends PO₄ groups"}, {"frequency_cm-1": 590, "symmetry": "Bu", "relative_intensity": null, "raman_active": false, "kinetic_energy": "O 81%, P 19%", "motion": "bends PO₄ groups"}, {"frequency_cm-1": 593, "symmetry": "E2g", "relative_intensity": null, "raman_active": true, "kinetic_energy": "O 79%, P 21%", "motion": "bends PO₄ groups"}, {"frequency_cm-1": 943, "symmetry": "Bu", "relative_intensity": null, "raman_active": false, "kinetic_energy": "O 99%", "motion": "stretches P–O symmetrically"}, {"frequency_cm-1": 943, "symmetry": "E1u (⊥ c)", "relative_intensity": 2, "raman_active": false, "kinetic_energy": "O 99%", "motion": "stretches P–O symmetrically"}, {"frequency_cm-1": 944, "symmetry": "Ag", "relative_intensity": null, "raman_active": true, "kinetic_energy": "O 100%", "motion": "stretches P–O symmetrically"}, {"frequency_cm-1": 945, "symmetry": "E2g", "relative_intensity": null, "raman_active": true, "kinetic_energy": "O 99%", "motion": "stretches P–O symmetrically"}, {"frequency_cm-1": 1014, "symmetry": "Au (∥ c)", "relative_intensity": 56, "raman_active": false, "kinetic_energy": "O 58%, P 42%", "motion": "stretches P–O antisymmetrically"}, {"frequency_cm-1": 1017, "symmetry": "E1u (⊥ c)", "relative_intensity": 100, "raman_active": false, "kinetic_energy": "O 56%, P 43%", "motion": "stretches P–O antisymmetrically"}, {"frequency_cm-1": 1022, "symmetry": "E2g", "relative_intensity": null, "raman_active": true, "kinetic_energy": "O 57%, P 43%", "motion": "stretches P–O antisymmetrically"}, {"frequency_cm-1": 1024, "symmetry": "E1g", "relative_intensity": null, "raman_active": true, "kinetic_energy": "O 57%, P 43%", "motion": "stretches P–O antisymmetrically"}, {"frequency_cm-1": 1031, "symmetry": "Bu", "relative_intensity": null, "raman_active": false, "kinetic_energy": "O 57%, P 43%", "motion": "stretches P–O antisymmetrically"}, {"frequency_cm-1": 1033, "symmetry": "E2u", "relative_intensity": null, "raman_active": false, "kinetic_energy": "O 57%, P 43%", "motion": "stretches P–O antisymmetrically"}, {"frequency_cm-1": 1034, "symmetry": "E2g", "relative_intensity": null, "raman_active": true, "kinetic_energy": "O 56%, P 44%", "motion": "stretches P–O antisymmetrically"}, {"frequency_cm-1": 1035, "symmetry": "Ag", "relative_intensity": null, "raman_active": true, "kinetic_energy": "O 56%, P 44%", "motion": "stretches P–O antisymmetrically"}, {"frequency_cm-1": 1050, "symmetry": "Ag", "relative_intensity": null, "raman_active": true, "kinetic_energy": "O 57%, P 43%", "motion": "stretches P–O antisymmetrically"}, {"frequency_cm-1": 1051, "symmetry": "Bg", "relative_intensity": null, "raman_active": false, "kinetic_energy": "O 56%, P 44%", "motion": "stretches P–O antisymmetrically"}, {"frequency_cm-1": 1070, "symmetry": "E1u (⊥ c)", "relative_intensity": 10, "raman_active": false, "kinetic_energy": "O 56%, P 44%", "motion": "stretches P–O antisymmetrically"}, {"frequency_cm-1": 1102, "symmetry": "Bu", "relative_intensity": null, "raman_active": false, "kinetic_energy": "O 56%, P 44%", "motion": "stretches P–O antisymmetrically"}]}, "ground_state": {"method": "r²SCAN", "program": "dft", "energy_above_hull_meV_per_atom": 0, "magnetic_order": "none"}, "notes_on_the_results": {"notes": ["The Born charges, as means over directions and each element's atoms, are 2.49 for Sr, 3.24 for P, −1.74 for O and −1.29 for F. A line's dipole needn't follow from the mean Born charges, since their principal values run from −2.67 to −1.30 for O and from −1.57 to −0.73 for F."]}, "run_times": {"this_property": ["r²SCAN DFPT Γ-point phonons, permittivity and Born charges with their ground state (42 atoms, 36 k-points, further k-points of its own for the field's response): 3.2 min on 16 vCPUs (AMD EPYC)."]}}